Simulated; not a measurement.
{"formula": "Au2GeP2", "space_group": "C2/m", "property": "electric field gradients and quadrupole couplings", "method": {"name": "r²SCAN", "program": "dft", "known_error": "These runs use's own PAW data, which differ from the ground state's."}, "notes": ["The gradients are for atoms at rest. Vzz is the tensor's principal value of largest size. A coupling is the size of eQVzz/h, for the isotope's tabulated quadrupole moment Q (Stone, IAEA, INDC(NDS)-0833, 2021). A site's number counts its element's sites in the structure's order.", "Spin–orbit coupling is left out, which can move the gradients at and beside Au. In our tests it moved some heavy elements' by next to nothing, and Bi's in Bi₂Se₃ by over half."], "caution": "Some of these results are doubtful; see the notes after them.", "structure": {"cell": {"a": 5.966, "b": 14.935, "c": 4.78, "beta": 114.32}, "sites": [["Au", "4e", 0.25, 0.25, 0], ["Au", "4h", 0, 0.1124, 0.5], ["Ge", "4i", 0.2912, 0, 0.9929], ["P", "8j", 0.1863, 0.3765, 0.6842]], "relaxed_in": "r²SCAN", "starting_structure": "a calculated one, made by putting other elements into a structure from the Materials Project or the Crystallography Open Database and relaxing it with the learned potential PET-OMat"}, "values": {"sites": {"Au1": {"Vzz_1e21_V_per_m2": -48.2, "asymmetry": 0.17, "Vzz_axis": "towards a neighbouring P", "isotope": "197Au", "quadrupole_coupling_size_MHz": 638, "highest_NQR_line_MHz": 321}, "Au2": {"Vzz_1e21_V_per_m2": -39.8, "asymmetry": 0.13, "Vzz_axis": "towards a neighbouring P", "isotope": "197Au", "quadrupole_coupling_size_MHz": 526, "highest_NQR_line_MHz": 264}, "Ge": {"Vzz_1e21_V_per_m2": -3.12, "asymmetry": 0.05, "isotope": "73Ge", "quadrupole_coupling_size_MHz": 14.8, "highest_NQR_line_MHz": 2.47}, "P": {"Vzz_1e21_V_per_m2": 4.92, "asymmetry": 0.65}}}, "ground_state": {"method": "r²SCAN", "program": "dft", "energy_above_hull_meV_per_atom": 71, "magnetic_order": "none"}, "notes_on_the_results": {"notes": ["By Löwdin's projections in the DFT code, Au1's d orbitals hold 9.63 electrons, and dxy + dx²−y² − (dxz + dyz)/2 − dz² is +0.23, with z along the axis of Vzz; Au2's d orbitals hold 9.58 electrons, and dxy + dx²−y² − (dxz + dyz)/2 − dz² is +0.20, with z along the axis of Vzz. These counts move charge from anions to cations, so they compare only between sites with like neighbours, and to about 0.03 electron. A positive imbalance makes Vzz more positive, but uneven p orbitals, which aren't counted, often outweigh it.", "The gradient at Au1 and Au2 is less sure than the known error says. Those of linear gold(I) were 11 to 38% too small, and those of square-planar gold(III) up to 1.9 mm/s off, most of all where the measured one is near zero.", "At Ge and P, a coarser mesh of k-points may change the gradient by up to a quarter, or by 0.04 × 10²¹ V/m² where it is small."]}, "run_times": {"this_property": ["r²SCAN single point with electric field gradients (10 atoms, 2,058 k-points): 92 s on 16 vCPUs (Intel Xeon).", "r²SCAN single point with electric field gradients on a coarser k-mesh as a check (10 atoms, 1,078 k-points): 3.0 min on 4 vCPUs (Intel Xeon).", "r²SCAN single point (10 atoms, 540 k-points): 18 s on 16 vCPUs (AMD EPYC).", "Together these used 41 vCPU-minutes."]}}